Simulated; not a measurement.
{"formula": "Ba3BiRuIrO9", "space_group": "Cc", "property": "surface energy and band edges", "of": {"face": "(1 1 0)", "terminations": ["BaBi1.5 (out of Ba2Bi2), with O at 0.12 Å, 2 O at 0.72 Å and 2 O at 1.07 Å beneath it as cut", "BaBi0.5 (out of Ba2Bi2), with O at 0.11 Å and 2 O at 0.68 Å beneath it as cut"]}, "method": {"name": "r²SCAN on a slab, with HSE06 for the band edges that are marked so", "program": "dft", "known_error": "Magnets with a gap are untested, and on ten faces of other crystals ionisation energies were on average 0.8 eV too low in r²SCAN and 0.4 eV off in HSE06, and up to 1.7 and 1.1 too low."}, "notes": ["The slab was started in the crystal's magnetic order, and no other was tried at the face.", "The moments are sizes, for each element's outermost atoms, however deep those lie. Each is within a sphere whose radius is about 0.4 of its atom's shortest bond, so a change in that bond at the face changes the value by that alone.", "The cut shares one plane's atoms unevenly between the two sides, and a face that ends in a whole plane can have very different values.", "The slab's two sides differ, so its energy and stress are their means, and any pair of numbers is in the order of the terminations.", "The slab's atoms weren't shaken in DFT, so any distortion that orders the orbitals at the face may have been missed. In our tests with a U on six faces whose ions have a choice of orbitals, shaking lowered two surface energies, by 12 and 23%.", "The slab is bare and stoichiometric. A learned potential (PET-OMat) chose its cut and starting positions, from which r²SCAN relaxed it, with its middle held. A reconstruction may have been missed.", "The remaining notes are on the crystal's structure and ground state.", "The magnetic orders were compared without spin–orbit coupling, which is strong on Ru, and can change which is lowest.", "r²SCAN can choose the wrong magnetic order, or give one to a crystal that really has none."], "caution": "The crystal's structure or ground state is in some doubt; see the notes after the results.", "structure": {"cell": {"a": 5.957, "b": 10.276, "c": 14.764, "beta": 91.84}, "sites": [["Ba", "4a", 0, 0.0054, 0], ["Ba", "4a", 0.0025, 0.3323, 0.3447], ["Ba", "4a", 0.4892, 0.1651, 0.1525], ["Bi", "4a", 0.4943, 0.4992, 0.2481], ["Ru", "4a", 0.0117, 0.3349, 0.9165], ["Ir", "4a", 0.4823, 0.1657, 0.5851], ["O", "4a", 0.0329, 0.1764, 0.8482], ["O", "4a", 0.1915, 0.4062, 0.1798], ["O", "4a", 0.2254, 0.0921, 0.6513], ["O", "4a", 0.2325, 0.2607, 0.0105], ["O", "4a", 0.2635, 0.2401, 0.4894], ["O", "4a", 0.2613, 0.4087, 0.8544], ["O", "4a", 0.3032, 0.0908, 0.3295], ["O", "4a", 0.4608, 0.3273, 0.6594], ["O", "4a", 0.4993, 0.0081, 0.4999]], "relaxed_in": "r²SCAN", "starting_structure": "a calculated one from the Materials Project", "slab": {"atoms": 180, "thickness_A": 15.5, "surface_cell": {"a": 11.88, "b": 15.83, "gamma": 68.9}}}, "values": {"mean_surface_energy_J_per_m2": 0.7, "ionisation_energy_eV": [2.82, 3.13], "electron_affinity_eV": [2.42, 2.73], "ionisation_energy_hse06_eV": [3.58, 3.8], "electron_affinity_hse06_eV": [2.06, 2.28], "mean_tensile_surface_stress_averaged_over_directions_N_per_m": 1.0, "outer_atoms_move_out_from_slab_middle_A": [{"Bi": -0.12, "Ba": -0.32}, {"Ba": -0.2, "Bi": -0.17}], "moment_within_spheres_of_topmost_atoms_μB": [{"Ru": 1.11}, {"Ru": 1.33}], "their_moment_within_spheres_in_the_crystal_μB": [{"Ru": 1.16}, {"Ru": 1.16}]}, "ground_state": {"method": "r²SCAN", "program": "dft", "energy_above_hull_meV_per_atom": 11, "magnetic_order": "antiferromagnetic"}, "notes_on_the_results": {"notes": ["The cut breaks 21.7 Ba–O (2.73 to 3.30 Å) and 6.8 Bi–O (2.22 to 2.36 Å) bonds per nm², besides 1.1 Ba–O (3.43 Å) contacts, for the two new faces together.", "The values leave out spin–orbit coupling, which takes the crystal's gap from 0.39 to 0.36 eV, and can move both band edges.", "Another cut of this face gives 0.68 J/m², as the mean of its two sides.", "The remaining notes are on the crystal's structure and ground state.", "The ground state's band edges weren't searched for again with spin–orbit coupling, so its gap with that may be too wide.", "Without a U, the gap in r²SCAN of a compound with moments on an open d shell can be several times too narrow."]}, "run_times": {"this_property": ["The learned potential PET-OMat, first guess at the structure, which DFT may not use (60 atoms): 14 s on 4 vCPUs (Intel Xeon).", "The learned potential PET-OMat, screening and relaxations of candidate slabs, 5 runs: from 16 s (at most 96 atoms) to 11 min (at most 200 atoms, 11 faces) on 16 vCPUs, summing to 19 min.", "r²SCAN relaxation in a fixed cell, 10 runs (spin-polarised, cell with vacuum): from 2.5 min (60 atoms, 12 k-points, 9 steps) to 18 min (180 atoms, 4 k-points, 10 steps) on 16 vCPUs, summing to 79 min.", "r²SCAN relaxation in a fixed cell, 6 runs (spin-polarised, cell with vacuum): from 7.7 min (120 atoms, 12 k-points, 7 steps) to 35 min (120 atoms, 28 k-points, 10 steps) on 32 vCPUs, summing to 1.7 h.", "r²SCAN single point, 20 runs (spin-polarised): from 51 s (60 atoms, 8 k-points, cell with vacuum) to 31 min (240 atoms, 6 k-points, cell with vacuum) on 16 vCPUs, summing to 2.6 h.", "r²SCAN single point, 10 runs (spin-polarised): from 10 min (60 atoms, 300 k-points) to 57 min (180 atoms, 20 k-points, cell with vacuum) on 32 vCPUs (Intel Xeon), summing to 5.6 h.", "r²SCAN single point with band energies, 5 runs (spin-polarised, cell with vacuum): from 12 min to 29 min (both of those: 120 atoms, 60 k-points, bands at 22 k-points) on 32 vCPUs, summing to 1.7 h.", "r²SCAN single point with band energies, 3 runs (spin-polarised): from 30 s (60 atoms, 12 k-points, bands at 1 k-point) to 23 min (180 atoms, 6 k-points, bands at 14 k-points, cell with vacuum) on 16 vCPUs, summing to 24 min.", "HSE06 single point with band energies (60 atoms, 6 k-points, bands at 4 k-points, spin-polarised): 4.9 min on 32 vCPUs (Intel Xeon).", "HSE06 single point, 2 runs (spin-polarised, cell with vacuum): 9.9 min (60 atoms, 8 k-points) and 35 min (120 atoms, 4 k-points) on 16 vCPUs (AMD EPYC).", "HSE06 single point (120 atoms, 4 k-points, spin-polarised, cell with vacuum): 31 min on 32 vCPUs (Intel Xeon).", "Together these used 395 vCPU-hours.", "These runs were for 6 cuts of its faces together."]}}